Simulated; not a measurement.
{"material": "amorphous SiO₂/largely crystalline HfO₂ with an oxide layer of 50% Be and 50% Nb, at 10.9×10¹⁴ cations/cm²", "family": "thinner and thicker dipole layers between amorphous silica and largely crystalline hafnia", "design": {"dopant": "Nb", "codopant": "Be", "share": 50, "cations": 12}, "added_cations_1e14_per_cm2": {"Be": 5.44, "Nb": 5.44}, "method": "Learned potentials made this structure. NEP89 quenched the two films, and PET-MAD relaxed them, and then, with every mass set to 25 u, melted the middle of the stack at 5000 K, held it at 3200 K for 4.5 ps, cooled it to 1400 K in 9 ps and then to 100 K, and relaxed it. r²SCAN at 500 eV (PAW, Γ point, dipole correction) then relaxed it for up to 12 steps, towards 0.12 eV/Å. Atoms tagged 0 stayed where the potentials put them, and those tagged 2 moved as one body. The undoped stacks' and crystalline oxides' values were calculated beforehand in the DFT code, with the same PAW files. A threshold shift is the vacuum step of a blank, which is the same stack with a layer of HfO₂, less this stack's. The blank's layer has as many cations as this one. What HSE06 adds to the blank is taken from a blank with eight. No cell was tested for whether bonds still join the silica to the hafnia.", "check_against_measurements": "At this dose the method failed its check. With La, Al and Y, mean shifts from the blank were 0.37 V off, where predicting no shift gives 0.29, though the three came out in the measured order. From the stack with no layer, which wasn't the check's zero, they were 0.20 V off. The measured values were interpolated or scaled from other doses, and the other elements and quantities are unchecked at this one. No measured shift was compared for Be. No measured shift was compared for Nb.", "limits": "There is no silicon channel, gate metal or fixed charge, and the layer was put at the interface by hand. The potentials have no explicit long-range electrostatics. PET-MAD's energies favour large dipoles more than r²SCAN's do, so it probably exaggerates differences between layers. The slab's free faces can set its gap. The melt's height is fixed by an assumed volume for each oxide, which the added thickness mostly repeats.", "note": "This is one small glass. Its step scatters from glass to glass by 0.6 to 1.2 V, depending on the layer, so only the mean of many is a prediction. A state's shares are as the DFT code divides it among the atoms, and another division would give other shares.", "zero_of_the_shifts": "The blank only adds HfO₂ to HfO₂, which should shift nothing, yet its vacuum step lies 0.41 ± 0.05 V from that of the stack with no layer, for an unknown cause. So the zero of these shifts is unsure by about that much, and those from the blank were mostly more negative than the measured ones. This layer's mean shift is negative from the blank and positive from the stack with no layer, so the calculation doesn't show which way it moves a threshold.", "threshold_shift_of_all_cells_V": {"mean": -0.128, "standard_error": 0.07, "cells": 126, "mean_from_the_stack_with_no_layer": 0.292}, "r2SCAN": {"vacuum_step_hafnia_less_silica_eV": -2.038, "slab_gap_eV": 2.867, "highest_filled_state_shares": {"O": 0.93, "Si": 0.03, "Hf": 0.0, "Be": 0.03, "Nb": 0.0}, "lowest_empty_state_shares": {"O": 0.3, "Si": 0.0, "Hf": 0.06, "Be": 0.0, "Nb": 0.64}, "threshold_shift_V": 0.091, "largest_force_left_eV_per_angstrom": 0.11, "dopants": {"Be": {"effective_coordination_number": 3.29, "oxygen_bond_angstrom": 1.592, "share_of_its_oxygens_on_Si": 0.56, "share_of_its_oxygens_on_Hf": 0.44}, "Nb": {"effective_coordination_number": 5.36, "oxygen_bond_angstrom": 1.97, "share_of_its_oxygens_on_Si": 0.18, "share_of_its_oxygens_on_Hf": 0.68}}, "Si_O_Si_bridges": 41, "oxygens_on_one_Si": 14, "O_O_bonds": 0}, "structure_from_the_learned_potentials": {"cell_angstrom": [10.5, 10.5, 30.0], "elements": "O O O O O Si O Si O O O O Si O Si O Si O Si O O O O Si O Si Si Si O Si O O O Si O Si Si O Si Si O O Si O O Si O Si O O O O O O O Si Si O O O O Si O O O O O O Si O O Si O O O O Hf O Hf Hf Hf Hf O O O O O O O Hf O O O O O O Hf O Hf Hf O O O O O O Hf O O O O Hf O Hf O O O Hf O Hf O O O O Hf O O O O O Hf Hf Hf O O Hf Hf O O Hf O Hf Hf Hf Be O O O O O O Be Nb O O O Nb O Nb Be O O Nb O Be O Be O O O Nb O Nb O O O Be", "tags": "111010001010100110011111111010010001111111010010001100111010000001000010112111222221212221211121221211112122112121212222221122122212111112112112111111111111111111111111111111111", "positions_angstrom": [[3.92, 1.899, 10.319], [2.726, 7.747, 10.183], [5.786, 6.184, 13.338], [7.817, 4.798, 8.195], [0.262, 4.715, 12.337], [1.522, 1.25, 6.444], [5.402, 3.393, 7.938], [4.64, 0.647, 6.576], [7.354, 2.246, 13.785], [2.52, 8.545, 5.624], [4.232, 4.366, 10.078], [1.077, 5.396, 6.925], [4.35, 0.546, 9.598], [9.558, 6.74, 8.156], [8.636, 4.002, 7.039], [9.375, 1.014, 9.409], [3.045, 7.94, 11.788], [3.071, 0.876, 6.33], [10.462, 2.067, 8.798], [4.475, 8.65, 12.108], [1.908, 8.946, 12.334], [7.467, 6.681, 9.838], [6.086, 2.979, 11.566], [9.766, 5.94, 11.931], [10.093, 9.98, 11.421], [0.301, 9.017, 12.507], [7.49, 2.328, 12.171], [1.106, 8.886, 6.342], [8.339, 5.859, 12.713], [4.436, 5.568, 5.943], [0.708, 10.421, 5.882], [0.45, 2.99, 10.052], [4.964, 9.688, 5.942], [10.241, 6.297, 6.737], [1.336, 2.779, 5.839], [0.543, 0.435, 14.99], [4.272, 6.31, 13.927], [7.693, 0.766, 11.584], [4.492, 3.135, 11.166], [8.827, 10.496, 10.542], [3.2, 6.584, 12.702], [9.626, 5.495, 10.362], [2.011, 4.146, 6.471], [8.026, 9.278, 9.956], [1.316, 8.785, 7.968], [4.153, 4.334, 8.423], [3.594, 3.078, 12.588], [5.995, 3.208, 6.414], [0.04, 7.7, 5.959], [4.352, 5.691, 7.564], [10.304, 7.458, 12.268], [2.721, 7.994, 17.18], [7.597, 3.036, 6.308], [9.241, 5.176, 6.07], [2.972, 10.214, 9.518], [10.494, 3.247, 11.607], [7.241, 6.916, 13.266], [9.753, 3.099, 7.78], [7.123, 8.13, 12.127], [5.626, 4.54, 5.549], [3.855, 8.33, 7.863], [4.02, 8.399, 6.233], [4.667, 7.1, 5.497], [5.421, 1.825, 5.81], [1.115, 1.322, 7.989], [5.509, 10.375, 10.476], [2.792, 3.655, 7.824], [5.012, 0.698, 8.16], [2.661, 8.774, 8.886], [3.067, 4.83, 5.429], [3.943, 4.85, 14.636], [8.626, 5.834, 9.125], [0.216, 7.907, 18.376], [4.538, 3.435, 18.65], [2.269, 2.021, 24.569], [7.509, 5.592, 19.123], [5.802, 7.129, 19.278], [9.37, 8.166, 20.591], [7.518, 8.418, 24.142], [2.267, 5.832, 23.047], [0.518, 8.42, 24.145], [0.518, 3.168, 24.145], [7.518, 6.945, 22.754], [9.306, 0.168, 20.943], [0.517, 9.67, 22.56], [0.717, 10.331, 18.779], [0.519, 1.697, 22.755], [5.769, 7.273, 24.568], [0.519, 4.42, 22.562], [3.894, 3.933, 16.745], [9.266, 9.712, 24.516], [5.829, 8.418, 20.76], [2.207, 5.405, 20.877], [6.25, 9.642, 16.346], [9.267, 2.021, 24.568], [7.416, 0.554, 18.861], [4.019, 8.418, 24.146], [7.517, 1.696, 22.754], [5.748, 1.736, 19.262], [5.767, 5.832, 23.047], [0.295, 5.516, 18.989], [9.139, 3.169, 20.624], [5.765, 5.592, 20.902], [9.711, 1.374, 15.346], [2.268, 7.272, 24.571], [4.656, 8.801, 18.609], [5.767, 0.583, 23.044], [9.268, 7.271, 24.57], [5.802, 0.415, 20.863], [2.204, 0.236, 20.936], [4.016, 4.418, 22.563], [0.625, 9.384, 20.498], [7.517, 9.669, 22.559], [7.688, 8.207, 16.559], [4.016, 9.668, 22.561], [2.336, 8.252, 20.13], [2.265, 9.713, 24.519], [2.267, 0.583, 23.045], [0.518, 6.946, 22.756], [9.268, 0.584, 23.043], [5.768, 2.022, 24.569], [5.767, 4.464, 24.521], [7.667, 7.481, 14.72], [9.181, 5.632, 20.901], [7.518, 3.168, 24.145], [4.018, 1.696, 22.756], [4.017, 6.147, 19.196], [4.018, 6.945, 22.758], [7.516, 4.419, 22.562], [2.265, 4.463, 24.522], [2.08, 6.709, 18.585], [9.268, 5.832, 23.046], [7.621, 9.66, 20.42], [2.72, 2.218, 16.907], [2.021, 2.997, 19.953], [1.806, 1.543, 18.568], [4.044, 4.496, 20.379], [9.267, 4.462, 24.518], [5.958, 3.089, 20.742], [3.967, 9.658, 20.358], [5.768, 9.714, 24.518], [0.497, 4.162, 20.474], [8.866, 1.164, 17.442], [4.018, 3.168, 24.146], [8.353, 2.299, 15.025], [1.045, 10.272, 16.369], [9.121, 9.677, 17.088], [5.879, 7.291, 17.123], [5.919, 4.6, 16.598], [0.827, 2.195, 12.456], [4.094, 10.448, 15.801], [7.542, 7.979, 10.522], [7.629, 4.611, 17.149], [4.448, 2.397, 15.126], [8.626, 6.382, 17.171], [7.244, 1.542, 16.157], [4.388, 8.603, 16.605], [1.962, 1.26, 14.48], [5.914, 9.848, 12.23], [4.178, 3.44, 13.996], [0.081, 9.748, 13.945], [6.961, 10.029, 13.967], [9.265, 6.85, 19.219], [2.546, 5.187, 17.308], [3.179, 1.328, 15.598], [4.975, 0.619, 13.193], [2.124, 2.083, 13.122], [10.409, 2.185, 18.177], [7.676, 8.173, 18.84], [8.855, 3.041, 11.706], [7.595, 4.145, 20.495], [7.436, 3.173, 18.536], [5.936, 0.645, 15.03], [4.242, 7.546, 14.991], [3.937, 0.807, 19.063], [8.563, 3.665, 15.929], [0.243, 9.467, 17.479]]}, "structure_after_r2SCAN": {"cell_angstrom": [10.5, 10.5, 30.0], "elements": "O O O O O Si O Si O O O O Si O Si O Si O Si O O O O Si O Si Si Si O Si O O O Si O Si Si O Si Si O O Si O O Si O Si O O O O O O O Si Si O O O O Si O O O O O O Si O O Si O O O O Hf O Hf Hf Hf Hf O O O O O O O Hf O O O O O O Hf O Hf Hf O O O O O O Hf O O O O Hf O Hf O O O Hf O Hf O O O O Hf O O O O O Hf Hf Hf O O Hf Hf O O Hf O Hf Hf Hf Be O O O O O O Be Nb O O O Nb O Nb Be O O Nb O Be O Be O O O Nb O Nb O O O Be", "tags": "111010001010100110011111111010010001111111010010001100111010000001000010112111222221212221211121221211112122112121212222221122122212111112112112111111111111111111111111111111111", "positions_angstrom": [[3.951, 1.875, 10.286], [2.7, 7.71, 10.134], [5.788, 6.028, 13.083], [7.817, 4.798, 8.195], [0.284, 4.683, 12.304], [1.522, 1.25, 6.444], [5.402, 3.393, 7.938], [4.64, 0.647, 6.576], [7.443, 2.126, 13.713], [2.52, 8.545, 5.624], [4.254, 4.362, 10.072], [1.077, 5.396, 6.925], [4.353, 0.513, 9.581], [9.558, 6.74, 8.156], [8.636, 4.002, 7.039], [9.351, 1.025, 9.36], [3.036, 7.903, 11.719], [3.071, 0.876, 6.33], [10.462, 2.067, 8.798], [4.452, 8.633, 12.06], [1.896, 8.882, 12.299], [7.451, 6.644, 9.827], [6.118, 2.938, 11.536], [9.792, 5.897, 11.873], [10.113, 9.875, 11.232], [0.285, 8.982, 12.392], [7.527, 2.264, 12.095], [1.106, 8.886, 6.342], [8.341, 5.753, 12.584], [4.436, 5.568, 5.943], [0.708, 10.421, 5.882], [0.483, 2.978, 10.035], [4.964, 9.688, 5.942], [10.241, 6.297, 6.737], [1.336, 2.779, 5.839], [0.681, 0.385, 14.822], [4.3, 6.228, 13.71], [7.721, 0.713, 11.5], [4.531, 3.109, 11.108], [8.821, 10.448, 10.43], [3.192, 6.496, 12.533], [9.669, 5.472, 10.31], [2.011, 4.146, 6.471], [7.988, 9.264, 9.823], [1.316, 8.785, 7.968], [4.153, 4.334, 8.423], [3.601, 3.022, 12.501], [5.995, 3.208, 6.414], [0.04, 7.7, 5.959], [4.352, 5.691, 7.564], [10.276, 7.421, 12.24], [2.832, 7.884, 16.892], [7.597, 3.036, 6.308], [9.241, 5.176, 6.07], [2.966, 10.2, 9.544], [10.512, 3.22, 11.579], [7.22, 6.806, 13.06], [9.753, 3.099, 7.78], [7.11, 8.07, 11.99], [5.626, 4.54, 5.549], [3.855, 8.33, 7.863], [4.02, 8.399, 6.233], [4.667, 7.1, 5.497], [5.421, 1.825, 5.81], [1.115, 1.322, 7.989], [5.528, 10.307, 10.405], [2.792, 3.655, 7.824], [5.012, 0.698, 8.16], [2.661, 8.774, 8.886], [3.067, 4.83, 5.429], [3.956, 4.801, 14.46], [8.626, 5.834, 9.125], [0.331, 8.003, 18.147], [4.69, 3.393, 18.306], [2.311, 1.977, 24.125], [7.563, 5.594, 18.734], [5.874, 7.061, 18.926], [9.404, 8.126, 20.258], [7.561, 8.374, 23.698], [2.309, 5.788, 22.603], [0.56, 8.375, 23.701], [0.561, 3.124, 23.7], [7.561, 6.901, 22.31], [9.362, 0.133, 20.522], [0.56, 9.626, 22.116], [0.461, 10.564, 18.352], [0.561, 1.653, 22.311], [5.811, 7.229, 24.124], [0.561, 4.376, 22.118], [3.932, 3.88, 16.494], [9.308, 9.668, 24.072], [5.878, 8.347, 20.42], [2.2, 5.453, 20.37], [6.318, 9.676, 16.252], [9.309, 1.977, 24.124], [7.592, 0.57, 18.57], [4.061, 8.374, 23.702], [7.559, 1.652, 22.31], [5.885, 1.698, 18.866], [5.81, 5.788, 22.602], [0.298, 5.512, 18.549], [9.141, 3.127, 20.379], [5.855, 5.499, 20.489], [9.957, 1.412, 15.356], [2.31, 7.228, 24.127], [4.743, 8.761, 18.284], [5.809, 0.539, 22.6], [9.31, 7.227, 24.126], [5.874, 0.351, 20.44], [2.191, 0.286, 20.39], [4.058, 4.374, 22.119], [0.596, 9.383, 20.018], [7.56, 9.625, 22.114], [7.757, 8.244, 16.263], [4.058, 9.624, 22.117], [2.395, 8.305, 19.77], [2.308, 9.669, 24.075], [2.309, 0.539, 22.601], [0.56, 6.902, 22.311], [9.31, 0.539, 22.599], [5.81, 1.978, 24.125], [5.809, 4.42, 24.077], [7.626, 7.384, 14.498], [9.247, 5.578, 20.461], [7.56, 3.124, 23.701], [4.06, 1.652, 22.312], [4.096, 6.133, 18.854], [4.06, 6.901, 22.314], [7.558, 4.375, 22.117], [2.307, 4.419, 24.077], [2.132, 6.646, 18.332], [9.31, 5.788, 22.602], [7.656, 9.596, 20.037], [2.773, 2.144, 16.723], [2.336, 3.03, 19.775], [2.031, 1.509, 18.494], [4.021, 4.443, 19.978], [9.31, 4.417, 24.074], [6.061, 2.982, 20.375], [4.053, 9.597, 19.962], [5.811, 9.67, 24.074], [0.496, 4.001, 19.909], [9.202, 1.152, 17.403], [4.06, 3.124, 23.702], [8.479, 2.24, 14.954], [1.221, 10.036, 16.07], [9.205, 9.664, 16.771], [5.957, 7.25, 16.8], [5.992, 4.556, 16.273], [0.838, 2.158, 12.419], [4.204, 10.425, 15.587], [7.508, 7.979, 10.407], [7.709, 4.66, 16.778], [4.555, 2.364, 14.978], [8.746, 6.441, 16.853], [7.489, 1.458, 16.054], [4.449, 8.559, 16.309], [2.088, 1.192, 14.306], [5.937, 9.783, 12.145], [4.244, 3.386, 13.858], [0.018, 9.824, 13.756], [7.042, 9.926, 13.872], [9.315, 6.806, 18.868], [2.567, 5.067, 17.13], [3.286, 1.266, 15.423], [5.108, 0.628, 13.084], [2.192, 2.058, 12.981], [10.667, 2.539, 18.358], [7.73, 8.165, 18.495], [8.875, 3.01, 11.647], [7.621, 4.098, 20.093], [7.594, 3.192, 18.18], [6.107, 0.636, 14.91], [4.338, 7.512, 14.699], [4.059, 0.773, 18.698], [8.685, 3.702, 15.611], [0.277, 9.398, 17.132]]}, "run_times": ["melt and quench of 2 cells with the learned potential PET-MAD, 64 runs (177 atoms): 2,100 to 5,420 s each on 4 vCPUs (AMD EPYC, Intel Xeon).", "r²SCAN relaxation, 127 runs (177 atoms): 115 to 738 s each on 16 vCPUs (AMD EPYC, Intel Xeon).", "HSE06 single point, 4 runs (177 atoms): 435 to 541 s each on 16 vCPUs (AMD EPYC)."]}